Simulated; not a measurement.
{"formula": "K2PbUSe4", "space_group": "P2/m", "property": "effective masses", "method": {"name": "r²SCAN+rVV10 without spin–orbit coupling or phonons, as the bare bands' conductivity masses, averaged over each edge's carriers at 300 K", "program": "The DFT code and BoltzTraP2 26.3.1"}, "notes": ["A carrier's mass is the harmonic mean over directions.", "The distance to the next band is the least at one k-point, among the states within 0.1 eV of the edge.", "The moments are held in their order, which a real crystal may have lost at 300 K. Another order, even of nearly the same energy, can halve or double a heavy mass.", "Values are capped at 50 mₑ. A heavier mass is only rough, and the interpolation's noise can make it far too light.", "In reality an actinide's 5f bands are much changed by spin–orbit coupling and by correlation, which are left out, so the figures for any edge that is made of them are only a rough guide.", "The remaining notes are on the crystal's structure and ground state.", "A partly filled 5f shell has several states in r²SCAN, and a calculation can end in one that is up to 0.1 eV per atom above the lowest, with another gap and another ranking of the magnetic orders.", "The ground state's moments on uranium are the spins alone, without the orbital moments that spin–orbit coupling brings. The real moments on uranium, and their order, may be quite different, or they may vanish.", "r²SCAN puts the filled 5f levels of uranium too high and the empty ones too low, so the real gap may be much wider than r²SCAN's.", "With spin–orbit coupling a gap in r²SCAN+rVV10 is usually too narrow, so it needn't be nearer the real one than the gap without.", "r²SCAN+rVV10 can choose the wrong magnetic order, or give one to a crystal that really has none."], "caution": "Some of these results are doubtful; see the notes after them.", "structure": {"cell": {"a": 7.539, "b": 4.321, "c": 7.859, "beta": 107.97}, "sites": [["K", "1a", 0, 0, 0], ["K", "1e", 0.5, 0.5, 0], ["Pb", "1f", 0, 0.5, 0.5], ["U", "1g", 0.5, 0, 0.5], ["Se", "2m", 0.2628, 0, 0.7131], ["Se", "2n", 0.2796, 0.5, 0.2906]], "relaxed_in": "r²SCAN+rVV10", "starting_structure": "a calculated one from the Alexandria database"}, "values": {"electron_mass_mₑ": 5.6, "electron_masses_by_direction_mₑ": {"along b": 2.7, "along c": 6.2, "normal to the bc plane": "over 50"}, "electron_density_of_states_mass_mₑ": 4.3, "effective_density_of_conduction_states_at_300_K_per_cm3": 2.3e+20, "distance_to_the_next_conduction_band_of_its_spin_eV": 0.13, "hole_mass_mₑ": 2.1, "hole_masses_by_direction_mₑ": {"along b": 0.72, "along c": "over 50", "normal to the bc plane": "over 50"}, "hole_density_of_states_mass_mₑ": 4.7, "effective_density_of_valence_states_at_300_K_per_cm3": 2.6e+20, "distance_to_the_next_valence_band_of_its_spin_eV": 0.3}, "ground_state": {"method": "r²SCAN+rVV10", "program": "dft", "energy_above_hull_meV_per_atom": 0, "magnetic_order": "antiferromagnetic", "kind_of_order_is_decided_in_this_method": false}, "notes_on_the_results": {"notes": ["Electrons: 2.71 mₑ along b, 6.20 along c and 830 normal to the bc plane, with a harmonic mean of 5.65. Their density-of-states mass, with all bands and valleys, is 4.34 mₑ. At the edge's own wavevector, the next band of its spin lies 0.22 eV higher. Among the states within 0.1 eV of the edge, that vertical distance falls to about 0.13 eV.", "Holes: 0.72 mₑ along b, 130 along c and 35000 normal to the bc plane, with a harmonic mean of 2.15. Their density-of-states mass, with all bands and valleys, is 4.73 mₑ. At the edge's own wavevector, the next band of its spin lies 0.38 eV lower. Among the states within 0.1 eV of the edge, that vertical distance falls to about 0.30 eV.", "The gap of these bands, 0.68 eV, is well under HSE06's, 2.06, so their edges may be other states than the real ones, or have other shapes.", "The magnetic cell is twice as large as the crystal's primitive cell. That folds the bands, so the next band can be the same one, brought from another wavevector.", "The remaining notes are on the crystal's structure and ground state.", "The magnetic order is undecided, since the lowest states are too close to rank with confidence."], "on_the_method": {"known_error": "We have no test on magnets or on bands as narrow as its electrons', whose masses depend strongly on the functional, and whose real carriers often hop as small polarons."}}, "run_times": {"this_property": ["r²SCAN+rVV10 single point with band energies, 5 runs (16 atoms, 80 k-points, spin-polarised): from 18 s (bands at 39 k-points) to 3.4 min (bands at 320 k-points) on 16 vCPUs, summing to 6.7 min.", "BoltzTraP2, band interpolation and Boltzmann transport (16 atoms, 10 bands, 306 irreducible k-points): 4 s on 4 vCPUs (AMD EPYC).", "Together these used 1.8 vCPU-hours."]}}